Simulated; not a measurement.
{"formula": "CsAg5Te3", "space_group": "P4_2/mnm", "property": "a calculation that gave no result", "of": "a U for most anions' p and metals' d shells, and the gap", "method": {"name": "ACBN0, starting from the crystal as relaxed in r²SCAN+rVV10", "program": "Octopus 16.4", "in_general": "ACBN0 gives most anions' p shells and most metals' filled or filling d shells a U, from their Hartree–Fock energy, self-consistently in PBEsol without spin–orbit coupling. Its orbitals aren't orthogonalised, which can change gaps by 1 eV. A magnet starts from its ground state's order, and its orbitals' states aren't searched. On 67 crystals, four magnetic, our tests missed measured gaps by 0.5 eV on average, and by up to 2.4. Our own scripts read the gaps from them."}, "notes": ["Its times may leave out other runs that it had begun."], "structure": {"cell": {"a": 14.619, "c": 4.547}, "sites": [["Cs", "4f", 0.1114, 0.1114, 0], ["Ag", "4g", 0.1802, 0.8198, 0], ["Ag", "8i", 0.0143, 0.3977, 0], ["Ag", "8i", 0.211, 0.415, 0], ["Te", "4f", 0.3998, 0.3998, 0], ["Te", "8i", 0.1765, 0.6146, 0]], "relaxed_in": "r²SCAN+rVV10", "starting_structure": "a measured one from the Crystallography Open Database"}, "notes_on_the_results": {"notes": ["The calculation was stopped at our limit on time or memory, which doesn't show that ACBN0 fails here."]}, "run_times": {"this_calculation": ["Octopus, PBEsol ACBN0 self-consistent DFT+U ground state, unfinished (36 atoms, 16 k-points, 28×86×86 real-space grid): 9.8 h on 60 vCPUs (Intel Xeon)."]}}